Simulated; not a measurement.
{"formula": "Zn2(O2)F4", "space_group": "C2/m", "property": "Bader charges", "method": {"name": "r²SCAN+rVV10, with Bader's analysis of the density", "program": "our DFT code", "known_error": "In our tests on over 100 crystals, our DFT code's and VASP's mean charges of an element differed by 0.01 e in the median, and by about 0.3 e at most, in perchlorates, where our DFT code's match a calculation with all the electrons."}, "notes": ["A Bader charge is not an oxidation state: in a salt it's usually smaller, and in an alloy it also counts how the atoms share the space.", "Our own script averages the atoms' charges, and gives any maximum of the density on a bond between two like atoms of a non-metal or metalloid to those atoms.", "The remaining notes are on the crystal's structure and ground state.", "Where the moments lie on non-metals, the gap in r²SCAN+rVV10 can be far narrower than a hybrid functional's.", "r²SCAN+rVV10 can choose the wrong magnetic order, or give one to a crystal that really has none."], "caution": "The crystal's structure or ground state is in some doubt; see the notes after the results.", "structure": {"cell": {"a": 5.417, "b": 3.12, "c": 12.042, "beta": 98.16}, "sites": [["Zn", "4i", 0.2203, 0, 0.1689], ["O", "4i", 0.0345, 0, 0.5496], ["F", "4i", 0.1381, 0, 0.9108], ["F", "4i", 0.421, 0, 0.7506]], "relaxed_in": "r²SCAN+rVV10", "starting_structure": "a calculated one from the Alexandria database"}, "values": {"mean_charges_e": {"Zn": 1.51, "O": 0.0, "F": -0.75}, "mean_basin_volumes_Å3": {"Zn": 8.9, "O": 15.0, "F": 13.2}}, "ground_state": {"method": "r²SCAN+rVV10", "program": "our DFT code", "energy_above_hull_meV_per_atom": 71, "magnetic_order": "antiferromagnetic"}, "notes_on_the_results": {"notes": ["The remaining notes are on the crystal's structure and ground state.", "In its magnetic order, a distortion strains the crystal by up to 0.7% and shifts atoms by up to 0.05 Å, which is averaged out in the structure that is given."]}, "run_times": {"this_property": ["Our DFT code, r²SCAN+rVV10 single point with Bader charges (16 atoms, 216 k-points, spin-polarised): 30 s on 16 vCPUs (AMD EPYC)."]}}